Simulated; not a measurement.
{"formula": "AlN", "space_group": "F-43m", "property": "the optical frequencies, with the atoms that move in each", "method": {"name": "lattice dynamics at Γ, starting from the crystal as relaxed in rVV10", "program": "VASP 6.6.1", "run_in": "rVV10", "as_run": ["VASP calculated the vibrations at Γ from displacements in rVV10, for the relaxed crystal."], "in_general": "The harmonic frequencies at the zone centre of the primitive cell are calculated in the ground state's own method and magnetic order, for a metal or an insulator. They leave out the longitudinal shift, anharmonicity and the rest of the zone, so they can't show that a crystal is stable. Against 15 or more crystals' measurements, r²SCAN's and HSE06's highest frequency was typically 2 or 3% off, more if soft. Our DFT code gives the force constants, or VASP the forces on displaced atoms, from which our own scripts take them. The scripts impose the crystal's symmetry and the acoustic sum rule, and find the modes."}, "notes": ["VASP calculated the vibrations at Γ from displacements in rVV10, for the relaxed crystal."], "structure": {"cell": {"a": 4.416}, "sites": [["Al", "4a", 0, 0, 0], ["N", "4c", 0.25, 0.25, 0.25]], "relaxed_in": "rVV10", "starting_structure": "a calculated one from the Materials Cloud three-dimensional crystals database, as copied in the data set Massive Atomic Diversity"}, "values": {"lowest_optical_vibration_at_Γ_in_cm⁻¹": 631, "highest_vibration_at_Γ_without_the_longitudinal_shift_in_cm⁻¹": 631}, "notes_on_the_results": {"notes": ["Optical vibrations at Γ in cm⁻¹: 631 (×3). Its kinetic energy is 66% N and 34% Al. In a polar crystal these are the transverse frequencies.", "Each element's frequency in cm⁻¹, if one of its atoms moved in every primitive cell, all in step, with the other atoms held, as a root mean square over sites and directions: Al 369 and N 512. That leaves out the forces between an atom and its own copies, the nearest 3.1 Å away, so an atom that moved alone could be far faster. The root mean square of all the frequencies at Γ, with the three acoustic ones as zero, is 446 cm⁻¹."]}, "run_times": {"this_calculation": ["VASP, rVV10 forces in one displaced cell for Γ phonons, 2 runs (2 atoms, 432 k-points): 14 to 15 s each on 16 vCPUs (AMD EPYC)."]}}